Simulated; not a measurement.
{"formula": "BaSrYNbO6", "space_group": "P-1", "property": "relaxed structure and formation energy", "method": {"name": "r²SCAN", "program": "dft", "known_error": "On oxides and halides in our tests, it missed measured formation enthalpies by 0.07 eV per atom and volumes by 1% on average. Its competing phases and elements may have used any of our builds. Put on one zero, their energies agreed within 0.13 meV per atom in nine of ten, but about one magnetic run in fifty ended in another state."}, "notes": ["A learned potential took the relaxation's first steps, and DFT finished it. No distortion of lower symmetry was looked for, except any that an order of spins or orbitals brings, so the crystal may be unstable against one.", "The hull is built from a list of measured and predicted phases of these elements, in the same method. Most of those were relaxed by a learned potential and then loosely by DFT, which in a few left the potential's cell as it was.", "In our tests the cohesive energies of 22 transition metals missed by 0.4 eV per atom on average, and a compound carries its elements' errors in proportion.", "A label such as Y1 counts that element's sites, in the structure's order.", "The relaxed crystal is itself among the listed phases, one from the Materials Project.", "In a wide-gap oxide of Ti, V, Nb, Ta, Mo or W, the gap in r²SCAN is typically 0 to 15% below the measured edge of absorption, by our tests."], "structure": {"cell": {"a": 5.917, "b": 5.917, "c": 8.355, "alpha": 89.8, "beta": 89.9, "gamma": 89.63}, "sites": [["Ba", "2i", 0.0051, 0.5111, 0.2501], ["Sr", "2i", 0.5017, 0.0177, 0.2496], ["Y", "1a", 0, 0, 0], ["Y", "1h", 0.5, 0.5, 0.5], ["Nb", "1b", 0, 0, 0.5], ["Nb", "1e", 0.5, 0.5, 0], ["O", "2i", 0.0631, 0.9779, 0.7351], ["O", "2i", 0.2118, 0.2596, 0.4852], ["O", "2i", 0.2386, 0.2904, 0.0116], ["O", "2i", 0.2621, 0.7925, 0.4565], ["O", "2i", 0.2964, 0.7661, 0.0425], ["O", "2i", 0.4539, 0.5432, 0.7648]], "relaxed_in": "r²SCAN", "before_relaxation": {"source": "a calculated one from the Alexandria database", "space_group": "P-1", "cell": {"a": 5.98, "b": 5.988, "c": 8.455, "alpha": 89.79, "beta": 89.83, "gamma": 89.75}, "sites": [["Ba", "2i", 0.0052, 0.5147, 0.2501], ["Sr", "2i", 0.4993, 0.0218, 0.2493], ["Y", "1a", 0, 0, 0], ["Y", "1h", 0.5, 0.5, 0.5], ["Nb", "1b", 0, 0, 0.5], ["Nb", "1e", 0.5, 0.5, 0], ["O", "2i", 0.0684, 0.9838, 0.7357], ["O", "2i", 0.2115, 0.2613, 0.48], ["O", "2i", 0.236, 0.2914, 0.0158], ["O", "2i", 0.2637, 0.7927, 0.4557], ["O", "2i", 0.298, 0.769, 0.0433], ["O", "2i", 0.45, 0.5417, 0.7642]]}}, "values": {"formation_energy_eV_per_atom": -3.379, "energy_above_hull_meV_per_atom": 13, "cohesive_energy_eV_per_atom": 6.52, "band_gap_eV": 3.72, "gap_is_direct": false, "least_direct_gap_eV": 3.74, "density_g_per_cm3": 5.71, "volume_Å3_per_atom": 14.62, "magnetic_order": "none", "dimensions_of_bonding": 3, "is_polar": false, "nearest_neighbours_Å": {"Nb–O": 1.99, "Y–O": 2.23, "Sr–O": 2.58, "Ba–O": 2.74}, "neighbours": {"Ba": "10 O at 2.74 to 3.22 Å [2 more O at 3.42 to 3.45 Å]", "Sr": "12 O (4 at 2.58 to 2.62 and 8 at 2.97 to 3.34 Å) [distorted SrO₁₂ cuboctahedron]", "Y1 and Y2": "6 O at 2.23 to 2.25 Å [YO₆ octahedron]", "Nb1 and Nb2": "6 O at 1.99 to 2.01 Å [NbO₆ octahedron]", "O1": "1 Nb at 2.00 Å, 1 Y at 2.25 Å, 1 Sr at 2.58 Å and 2 Ba at 2.93 and 3.05 Å", "O2 and O3": "1 Nb at 1.99 Å, 1 Y at 2.23 Å, 2 Ba at 2.74 to 2.89 Å and 2 Sr at 2.97 to 3.23 Å", "O4 and O5": "1 Nb at 2.01 Å, 1 Y at 2.25 Å, 2 Sr (1 at 2.59 to 2.60 and 1 at 3.00 to 3.05 Å) and 1 Ba at 2.85 to 2.87 Å", "O6": "1 Nb at 2.00 Å, 1 Y at 2.24 Å, 2 Sr at 2.62 and 3.33 Å and 2 Ba at 2.74 and 3.22 Å"}, "shortest_distances_of_other_pairs_Å": {"Sr–Nb": 3.53, "Sr–Y": 3.54, "Ba–Y": 3.56, "Ba–Nb": 3.57}, "lowest_mixture_of_other_formulas": [{"formula": "Ba2YNbO6", "space_group": "Fm-3m", "share_of_atoms": 0.5, "formation_energy_eV_per_atom": -3.395, "structure_is_from": "the Materials Project"}, {"formula": "Sr2YNbO6", "space_group": "P2_1/c", "share_of_atoms": 0.5, "formation_energy_eV_per_atom": -3.388, "structure_is_from": "the Materials Project"}], "energy_above_that_mixture_meV_per_atom": 13}, "notes_on_the_results": {"notes": ["Through its 10 O, Ba shares faces with 3 Sr, 2 Y and 2 Nb, edges with 2 Ba, 1 Sr, 2 Y and 2 Nb, and corners with 4 Ba and 6 Sr. Through its 12 O, Sr shares faces with 3 Ba, 2 Sr, 4 Y and 4 Nb, an edge with 1 Ba, and corners with 6 Ba and 4 Sr. Through its 6 O, each Y shares faces with 2 Ba and 4 Sr, edges with 2 Ba, and corners with 6 Nb. Through its 6 O, each Nb shares faces with 2 Ba and 4 Sr, edges with 2 Ba, and corners with 6 Y.", "The formation energy is relative to bcc Ba, fcc Sr (ferromagnetic in r²SCAN, unlike the real metal; the moments lower that metal by about 8 meV per Sr atom), hcp Y (ferromagnetic in r²SCAN, unlike the real metal; the moments lower that metal by about 40 meV per Y atom), bcc Nb and O₂ molecules.", "Another structure of this formula, one from the Materials Project in space group P222, lies 1 meV per atom above the crystal, which counts as a tie, and has nearly the same volume.", "No moments survive from a start with parallel spins.", "The band gap is indirect, from a point near k = (0.34, −0.32, 0.01) to Γ. The least direct gap lies at Γ. Here k is in the reciprocal axes of the conventional cell."]}, "run_times": {"relaxation_and_ground_state": ["The learned potential PET-MAD, first guess at the structure, which DFT may not use (20 atoms): 14 s on 4 vCPUs (AMD EPYC).", "r²SCAN single point (20 atoms, 36 k-points, spin-polarised): 9 s on 16 vCPUs (AMD EPYC).", "r²SCAN relaxation, 3 runs (20 atoms): from 10 s (36 k-points, 6 steps) to 21 s (150 k-points, 2 steps) on 16 vCPUs (AMD EPYC), summing to 43 s.", "r²SCAN single point with band energies, 2 runs (20 atoms, 36 k-points): 10 s (bands at 37 k-points) and 22 s (bands at 131 k-points) on 16 vCPUs (AMD EPYC).", "Together these used 23 vCPU-minutes."]}}